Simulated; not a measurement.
{"step": "Ru(CH3CH(CH2)CH3)Cl3* + H* → RuCl3* + CH3CH(CH3)CH3*", "abbreviations": {"CH3CH(CH2)CH3": "isobutyl, C4H9"}, "face": "RuAl(100)", "about": "Part of a network of reactions for the thermal atomic layer deposition of RuAl on itself. The slab was cut from the crystal at rev-vdW-DF2's lattice (a = 2.993 Å), and is 8.8 Å thick, with its lowest 57% of atoms held and Al outermost. In rev-vdW-DF2 it had the lowest surface energy of 8 endings of 5 low-index faces that aren't polar, each in its smallest cell, at chemical potentials midway between those of the film's equilibria with its two neighbouring solids. In rev-vdW-DF2's tests of this slab with Cl, CO and an adatom, a finer k-mesh than the energies' moved an energy of adsorption by up to 0.02 eV (0.9%), a wider cell (where the site was the same) by 0.02 eV (0.9%), and more held layers by 0.02 eV (1.2%), where the percentages are of those energies' mean size.", "method": "Plane-wave PAW DFT in our DFT code. rev-vdW-DF2 made the structures and vibrations, from starts that learned potentials proposed, and r²SCAN+rVV10, optB88-vdW and RPBE are single points on those structures. optB88-vdW is close kin to rev-vdW-DF2, so their agreement shows little, and RPBE has no dispersion, so it binds large fragments too weakly. A star marks what is adsorbed. Each fragment is alone in its cell on a clean face, where a film that grows is crowded and rough. Energies are electronic, with no zero-point energy unless they say so. The slab is Al48Ru36, with its lowest 48 atoms held, in a cell of 1.07 nm² by 27.5 Å, with a dipole correction. Its k-mesh is 2×2 shifted for structures and 3×3 for energies, which are extrapolated from a Gaussian smearing of 0.2 eV. Each energy had a search for lower electronic states. rev-vdW-DF2's also tested for a magnet, and the other methods have spin only where it found one. Wavenumbers are with the slab held still, so by the reduced mass the stretch of a bond to one of its atoms is too low, by up to about half where that atom is much the lighter. Reactants and products are each at their lowest found, and apart, from runs that aren't among those timed here. Atoms count as bonded within 1.22 times the sum of their covalent radii plus 0.1 Å, and hollows of different stacking aren't told apart.", "search": "The learned potential PET-MAD began 18 scans and 40 guesses with the bonds half made, and refined the lowest, which it also tried at 24 other places. Another learned potential climbed from 32 copies of the lowest tops. DFT tried 3 of the lowest paths, and a lower one may exist. Moves between sites and conformers are taken to be faster than the step. One calculator jumped between all these structures, which is the likely cause of any warning on its trajectory's energy.", "known_errors": ["Against 15 barriers of small molecules on Ru, Rh, Ir and NiAl, derived from measurements (three are those of functionals that match molecular beams, one of them RPBE), the mean absolute error was 0.41 eV (46% of the mean size) in rev-vdW-DF2, 0.50 (55%) in r²SCAN+rVV10, 0.35 (39%) in optB88-vdW and 0.16 (18%) in RPBE. On average rev-vdW-DF2 put the 7 from the gas 0.56 eV (77%) too low, the 5 splittings on the surface 0.29 eV (31%) too low and the 3 recombinations 0.28 eV (22%) too high. In rev-vdW-DF2, 29 differences between them of over 0.2 eV (0.87 on average) were 58% off, and 86% had the right sign. So rev-vdW-DF2 missed our pass mark (0.2 eV and 25%, with differences under 50% off and 85% right in sign). RPBE met it. Trends between faces are barely tested. No measured case had a halogen, a precursor or a large ligand, or was on Mo or a silicide.", "In all 26 whole reactions that were checked against tabulated enthalpies (of metal halides, carbonyls and RuO₄), all four methods put the way from the gaseous precursor to the film too far uphill, by a mean 1.6 to 1.9 eV a molecule (47% to 57% of the mean size). Their spread doesn't show this error, and how it's shared among the steps is unknown.", "A random 162 steps were searched again on PET-MAD alone, about three times as hard and from another seed. In rev-vdW-DF2 its top was over 0.1 eV lower (about 14% of a typical barrier) in 24, and that much higher in 11. Only 10 of the lower ones were converged saddles that lead to the products, and those were at most 0.5 eV lower.", "As a test of the program alone, VASP made r²SCAN+rVV10 single points on the same structures for 1099 steps of smaller fragments without spin. Its barriers differed from our DFT code's by a mean 0.004 eV (0.6% of their mean size), and by at most 0.03."], "outcome": "The top is a saddle that was converged on DFT's forces, with a negative curvature along its mode. DFT relaxations from its two sides gave the structures before and after it. Those could stop at 0.05 eV/Å, so either may be a shelf and no true minimum.", "top_above_the_reactants_eV": {"rev-vdW-DF2": 0.37, "r²SCAN+rVV10": 0.35, "optB88-vdW": 0.41, "RPBE": 0.31, "range": "0.10 eV, 28% of their mean size (0.06 eV without RPBE)"}, "reaction_energy_eV": {"rev-vdW-DF2": 0.21, "r²SCAN+rVV10": 0.32, "optB88-vdW": 0.2, "RPBE": -0.24, "range": "0.56 eV, 231% of their mean size (0.12 eV without RPBE)", "signs": "differ, but only by RPBE's"}, "rates": {"about": "By transition-state theory, at kT/h over the highest in free energy of the top and the two sides, with no tunnelling, diffusion or count of equivalent paths. Where two fragments meet, a constant is per site, and is to be multiplied by both coverages. The adsorbate's atoms vibrate harmonically on a rigid slab, with imaginary modes and those under 50 cm⁻¹ raised to that, which understates the entropy of what is loosely bound.", "°C": [200, 300, 400], "forward": {"rev-vdW-DF2_zero_point_change_to_the_top_eV": 0.02, "rev-vdW-DF2_prefactor_over_the_top_at_300_°C_per_s": "2.4e+13", "log10_rate_constant_per_s": {"rev-vdW-DF2": [9.2, 9.9, 10.5], "r²SCAN+rVV10": [9.4, 10.2, 10.7], "optB88-vdW": [8.8, 9.6, 10.2], "RPBE": [9.8, 10.5, 10.9], "range": [1.0, 0.9, 0.7], "range_without_RPBE": [0.6, 0.6, 0.5]}}, "backward": {"rev-vdW-DF2_zero_point_change_to_the_top_eV": -0.08, "rev-vdW-DF2_prefactor_over_the_top_at_300_°C_per_s": "5.9e+10", "log10_rate_constant_per_s": {"rev-vdW-DF2": [10.0, 10.1, 10.2], "r²SCAN+rVV10": [11.4, 11.3, 11.2], "optB88-vdW": [9.5, 9.7, 9.9], "RPBE": [5.8, 6.7, 7.3], "range": [5.6, 4.6, 3.9], "range_without_RPBE": [1.9, 1.6, 1.3]}}}, "in_rev-vdW-DF2": {"apart": {"Ru(CH3CH(CH2)CH3)Cl3*": "Ru to 4 Al; C to 1 Al; Cl to 1 Al (×3)", "H*": "H to 1 Al", "RuCl3*": "Ru to 4 Al and 1 Ru; Cl to 1 Al (×3)", "CH3CH(CH3)CH3*": "no bond to the slab"}, "along_the_path": {"before": {"eV_against_the_top_on_the_structures_mesh": -0.62, "parting_Ru1–C2_Å": 2.14, "forming_C2–H18_Å": 2.44, "bonded": "Ru to 4 Al; Cl to 1 Al (×3); H to 1 Al"}, "top": {"eV_against_the_top_on_the_structures_mesh": 0.0, "parting_Ru1–C2_Å": 2.29, "forming_C2–H18_Å": 1.45, "bonded": "Ru to 4 Al; Cl to 1 Al (×3)"}, "after": {"eV_against_the_top_on_the_structures_mesh": -0.3, "parting_Ru1–C2_Å": 3.18, "forming_C2–H18_Å": 1.12, "bonded": "Ru to 4 Al and 1 Ru; Cl to 1 Al (×3)"}}, "at_the_top": {"bonds_to_the_slab_Å": {"Ru1–Al(s)": [2.43, 2.79, 2.81, 3.04], "Cl15–Al(s)": [2.27], "Cl16–Al(s)": [2.26], "Cl17–Al(s)": [2.27]}, "own_bonds_Å": {"Ru1–C2": 2.29, "C2–C5": 1.55, "C5–C7": 1.53, "C5–C11": 1.53, "Ru1–Cl15": 2.43, "Ru1–Cl16": 2.72, "Ru1–Cl17": 2.44, "Ru1–H18": 1.62}, "bader_charge_e": -2.64, "bader_charges_e": {"Ru1": -0.27, "C2": -0.13, "C5": 0.08, "C7": 0.01, "C11": 0.02, "Cl15": -0.73, "Cl16": -0.8, "Cl17": -0.73}, "work_function_eV": {"clean": 3.36, "with_it": 4.15}, "largest_move_of_a_slab_atom_Å": 0.23, "wavenumbers_cm-1": "763i 40 46 49 65 71 92 115 126 127 165 171 184 223 226 228 245 251 261 283 359 368 406 532 563 775 846 902 922 942 1008 1026 1130 1161 1180 1271 1302 1340 1357 1394 1419 1428 1435 1446 2085 2875 2884 2898 2969 2972 2979 3006 3011 3042", "structure_Å": "Ru1 0.00 0.00 1.96; C2 -0.25 1.10 3.96; H3 0.77 0.97 4.37; H4 -0.92 0.36 4.40; C5 -0.76 2.52 4.29; H6 -0.79 2.58 5.39; C7 0.20 3.61 3.80; H8 1.22 3.45 4.18; H9 -0.13 4.61 4.11; H10 0.26 3.61 2.69; C11 -2.18 2.77 3.76; H12 -2.89 2.03 4.16; H13 -2.20 2.67 2.66; H14 -2.53 3.78 4.01; Cl15 2.37 0.35 2.38; Cl16 0.55 -2.61 2.48; Cl17 -2.32 -0.63 2.38; H18 -0.28 1.48 2.56; Al(s) -1.96 -0.78 0.14; Al(s) -0.31 1.65 0.20; Al(s) 2.14 0.03 0.14; Al(s) 0.51 -2.45 0.23"}}, "doubts": ["Some of these results are doubtful; see the notes after them."], "notes_on_the_results": {"doubts": ["RuCl3* is 0.34 eV higher in rev-vdW-DF2 in the lowest pose found with no bond past the usual limit.", "The minimum just before the top, with the reactants side by side, lies 0.24 eV below them apart, so the barrier from there is that much higher."]}, "run_times": ["a search for a fragment's poses with the learned potential PET-MAD (101 atoms): 792 s on 16 vCPUs (Intel Xeon).", "a search for a step's saddles with the learned potential PET-MAD (102 atoms): 3,249 s on 16 vCPUs (Intel Xeon).", "rev-vdW-DF2 search for a saddle and its ends in our DFT code, with the learned potential PET-MAD choosing the steps, 2 runs (102 atoms): 362 to 1,419 s each on 16 vCPUs (AMD EPYC).", "rev-vdW-DF2 relaxation of a slab in our DFT code (84 atoms): 28 s on 16 vCPUs (AMD EPYC).", "rev-vdW-DF2 single point on a slab in our DFT code, with a search for lower electronic states, 3 runs (84 to 102 atoms): 16 to 702 s each on 16 vCPUs (AMD EPYC).", "r²SCAN+rVV10 single point on a slab in our DFT code, with a search for lower electronic states, 2 runs (84 to 102 atoms): 105 to 160 s each on 16 vCPUs (AMD EPYC).", "optB88-vdW single point on a slab in our DFT code, with a search for lower electronic states, 2 runs (84 to 102 atoms): 30 to 138 s each on 16 vCPUs (AMD EPYC, Intel Xeon).", "RPBE single point on a slab in our DFT code, with a search for lower electronic states, 2 runs (84 to 102 atoms): 25 to 65 s each on 16 vCPUs (AMD EPYC, Intel Xeon).", "searches for saddles and their ends with a learned potential, and not DFT (102 atoms): 18 s on one shared H100.", "rev-vdW-DF2 force constants of an adsorbate by finite differences in our DFT code, 3 runs (102 atoms): 498 to 530 s each on 16 vCPUs (AMD EPYC)."]}